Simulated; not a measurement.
{"formula": "ZnBeTe2", "space_group": "Pna2_1", "property": "Bader charges", "method": {"name": "r²SCAN+rVV10, with Bader's analysis of the density", "program": "our DFT code", "known_error": "In our tests on over 100 crystals, our DFT code's and VASP's mean charges of an element differed by 0.01 e in the median, and by about 0.3 e at most, in perchlorates, where our DFT code's match a calculation with all the electrons."}, "notes": ["A Bader charge is not an oxidation state: in a salt it's usually smaller, and in an alloy it also counts how the atoms share the space.", "Our own script averages the atoms' charges, and gives any maximum of the density on a bond between two like atoms of a non-metal or metalloid to those atoms.", "The values leave out spin–orbit coupling.", "The remaining notes are on the crystal's structure and ground state.", "The gap in r²SCAN+rVV10 is typically 20 to 30% too narrow, by our tests.", "With spin–orbit coupling a gap in r²SCAN+rVV10 is usually too narrow, so it needn't be nearer the real one than the gap without."], "values": {"mean_charges_e": {"Zn": 0.59, "Be": 1.55, "Te": -1.07}, "mean_basin_volumes_Å3": {"Zn": 16.5, "Be": 3.0, "Te": 40.4}}, "structure": {"cell": {"a": 7.128, "b": 8.268, "c": 6.81}, "sites": [["Zn", "4a", 0.0863, 0.1241, 0], ["Be", "4a", 0.0787, 0.6257, 0.0017], ["Te", "4a", 0.071, 0.6132, 0.6414], ["Te", "4a", 0.0955, 0.1368, 0.6142]], "relaxed_in": "r²SCAN+rVV10", "starting_structure": "a calculated one from the Alexandria database"}, "ground_state": {"method": "r²SCAN+rVV10", "program": "our DFT code", "energy_above_hull_meV_per_atom": 10, "magnetic_order": "none"}, "run_times": {"this_property": ["Our DFT code, r²SCAN+rVV10 single point with Bader charges (16 atoms, 96 k-points): 71 s on 4 vCPUs (AMD EPYC)."]}}